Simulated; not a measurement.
{"formula": "BaFe2S3", "space_group": "Pm", "property": "core-level binding energy in X-ray photoemission", "of": {"line": "S 2p3/2"}, "method": {"name": "HSE06 without the valence electrons' spin–orbit coupling, with a core electron taken out of one atom in a supercell of 48 atoms, and the valence electrons relaxed (ΔSCF)", "program": "dft", "known_error": "In our tests without moments, this calculation in HSE06 missed 25 measured lines of B to Ti by 0.45 eV on average, mostly on the low side."}, "notes": ["The spins were started in the crystal's antiferromagnetic order.", "Counted from the valence band's top, an energy tells as much of that top as of the atom's charge, and a spectrum that is counted from the Fermi level would lie higher.", "The sites of S are numbered as the structure lists them, and a value without a site is the mean over its atoms.", "The energies are the calculation's own, with no measured line to set their scale. In the supercell, the DFT code's search for a lower state of the electrons was off. Satellites, vibrations and surfaces are left out.", "The remaining notes are on the crystal's structure and ground state.", "The crystal's structure is within 0.1 Å of space group Amm2.", "r²SCAN can choose the wrong magnetic order, or give one to a crystal that really has none."], "caution": "The crystal's structure or ground state is in some doubt; see the notes after the results.", "structure": {"cell": {"a": 7.314, "b": 5.238, "c": 7.32, "beta": 106}, "sites": [["Ba", "1a", 0, 0, 0], ["Ba", "1b", 0.3894, 0.5, 0.6129], ["Fe", "2c", 0.5454, 0.2394, 0.1621], ["Fe", "2c", 0.8427, 0.2397, 0.4551], ["S", "1a", 0.105, 0, 0.4717], ["S", "1a", 0.5231, 0, 0.8986], ["S", "1a", 0.5645, 0, 0.4422], ["S", "1b", 0.2905, 0.5, 0.1378], ["S", "1b", 0.8065, 0.5, 0.1934], ["S", "1b", 0.871, 0.5, 0.711]], "relaxed_in": "r²SCAN", "starting_structure": "a measured one from the Crystallography Open Database"}, "values": {"binding_energy_from_the_valence_band_top_eV": 160.54, "binding_energy_from_the_valence_band_top_by_site_eV": {"S1": 160.28, "S2": 160.3, "S3": 160.73, "S4": 160.26, "S5": 161.38, "S6": 160.28}, "counted_from": "the valence band's top"}, "ground_state": {"method": "r²SCAN", "program": "dft", "energy_above_hull_meV_per_atom": 0, "magnetic_order": "antiferromagnetic"}, "notes_on_the_results": {"notes": ["The same calculation in plain r²SCAN gives a mean of 162.95 eV. Part of that difference is the core's own, and alike in all of the element's crystals.", "The hole leaves the supercell charged. The DFT code adds 0.19 eV for its periodic images, with the electrons' permittivity of 6.2 to 15.2 that it gives in PBEsol+U.", "The remaining notes are on the crystal's structure and ground state.", "The crystal's relaxation began in space group Cmcm with 12 atoms in the primitive cell, and didn't keep that symmetry.", "Without a U, the gap in r²SCAN of a compound with moments on an open d shell can be several times too narrow."]}, "run_times": {"this_property": ["HSE06 single point (24 atoms, 16 k-points, spin-polarised): 2.0 min on 16 vCPUs (AMD EPYC).", "PBEsol+U DFPT permittivity and Born charges with their ground state (24 atoms, 60 k-points, 144-point k-mesh for the field's response in a reduced basis, spin-polarised): 16 min on 32 vCPUs (AMD EPYC).", "pydefect, image-charge correction: 2 s on 4 vCPUs (Intel Xeon).", "HSE06 ΔSCF core-level binding energy from a ground state and a core-hole run, 6 runs (48 atoms, 8 k-points, spin-polarised): 81 min to 3.8 h each on 32 vCPUs, summing to 15 h.", "r²SCAN single point (24 atoms, 16 k-points, spin-polarised): 39 s on 4 vCPUs (AMD EPYC).", "r²SCAN ΔSCF core-level binding energy from a ground state and a core-hole run, 6 runs (48 atoms, 8 k-points, spin-polarised): 2.1 to 3.3 min each on 16 vCPUs (AMD EPYC), summing to 17 min.", "Together these used 495 vCPU-hours."]}}